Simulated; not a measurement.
{"formula": "V5Mo4Ru", "space_group": "P4/mmm", "property": "orbital make-up of the electronic states", "method": {"name": "r²SCAN, with Löwdin's projections of the states", "program": "our DFT code", "known_error": "In our tests on 61 crystals, our DFT code and VASP agreed within 0.05 eV on a centre and 1 point on a share nine times in ten, but another choice of orbitals often changes a share by 10 to 60% of itself, and typically moves a centre by 0.1 eV, or by 0.3 for an early metal's d and 0.7 for a metal's p."}, "notes": ["Our DFT code projects the states on free atoms' orbitals, made orthogonal by Löwdin's method, and our own script averages over energy, so counts and shares are approximate.", "A shell's centre is the mean energy of the middle 80% of its filled states, over all its element's atoms, and its marks are the means around their 10% and 90% points. Its count includes its share of the bonds, so a formally empty shell has one too.", "Energies are from the Fermi level, and states are counted down to −12 eV, or −17 for V 3d and Mo 4d. A shell may have gaps between its marks, so its centre is a mean and needn't be a level. Weight in a distant band can pull a mark far out, and the centre too.", "Densities of states are of both spins, and are converged to about 5%, except beside narrow peaks and in dips. Those at the Fermi level are averaged over about 0.1 eV, so beside a steep edge they take in its tail.", "The rest of the states lies in shells that aren't named, such as most elements' outer s, or in no orbital, as between the atoms. Most metals' empty p shells aren't projected on, so their neighbours' counts and shares take in part of that weight."], "structure": {"cell": {"a": 3.04, "c": 15.257}, "sites": [["V", "1a", 0, 0, 0], ["V", "2g", 0, 0, 0.2021], ["V", "2g", 0, 0, 0.4008], ["Mo", "2h", 0.5, 0.5, 0.1005], ["Mo", "2h", 0.5, 0.5, 0.3022], ["Ru", "1d", 0.5, 0.5, 0.5]], "relaxed_in": "r²SCAN", "starting_structure": "a calculated one from the Alexandria database"}, "values": {"filled_shells": {"V 3d": {"electrons_per_atom": 3.8, "centre_eV": -1.9, "lower_mark_eV": -3.9, "upper_mark_eV": -0.5}, "Mo 4d": {"electrons_per_atom": 5.4, "centre_eV": -2.29, "lower_mark_eV": -4.0, "upper_mark_eV": -0.7}, "Ru 4d": {"electrons_per_atom": 7.3, "centre_eV": -3.26, "lower_mark_eV": -4.7, "upper_mark_eV": -1.5}}, "states_at_the_fermi_level_per_eV_per_atom": 0.55, "mean_states_per_eV_per_atom_in_ranges_from_the_fermi_level": {"−1.5 to 0 eV": 1.15, "−0.3 to 0 eV": 0.66, "0 to 0.3 eV": 0.51, "0 to 1.5 eV": 0.89}, "shares_at_the_fermi_level_percent": {"V 3d": 45, "Mo 4d": 31, "Ru 4d": 6, "the rest": 18}, "states_at_the_fermi_level_per_eV_per_atom_of_its_element": {"V 3d": 0.5, "Mo 4d": 0.43, "Ru 4d": 0.32}}, "ground_state": {"method": "r²SCAN", "program": "our DFT code", "energy_above_hull_meV_per_atom": 22, "magnetic_order": "none"}, "notes_on_the_results": {"notes": ["Within 1.5 eV of the Fermi level the density of states, per eV and atom and averaged over about 0.1 eV, is highest (1.45) at −0.70 eV. Within 1.5 eV of the Fermi level it is lowest (0.48) at +0.15 eV."]}, "run_times": {"this_property": ["Our DFT code, r²SCAN single point with density of states (10 atoms, 432 k-points, 2,420-point k-mesh for the density of states): 19 s on 16 vCPUs (AMD EPYC)."]}}